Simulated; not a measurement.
{"formula": "AlIrF6", "space_group": "R-3", "property": "refractive index and optical absorption", "method": {"name": "r²SCAN by independent particles, moved to HSE06's gap, without excitons, local fields, phonons or spin–orbit coupling", "program": "dft", "known_error": "In our tests on 54 crystals with direct gaps over 1.2 eV, it missed the refractive index measured below the gap by 3% on average, while Abbe numbers were about a quarter too high, and absorption near the edge was often only half the measured."}, "notes": ["If p, d or f levels of Ir form a band edge, spin–orbit coupling mixes them, which can brighten a weak or forbidden transition, though not one that parity forbids.", "If this gap lies between the filled and the empty d levels of Ir, excitations within that shell can absorb light far below it.", "The onsets share the error of HSE06's gap. We have no test on such crystals, and in our tests on nine compounds of Pd, Pt or Ir without moments, none an oxide, fluoride or chloride, HSE06 missed the measured gap by 0.3 eV on average, either way.", "Coordinates of k are in the reciprocal axes of the conventional cell.", "The remaining notes are on the crystal's structure and ground state.", "In our tests on compounds of Rh, Ir, Pd, Pt or Au with oxygen or a halogen, the gap in r²SCAN was typically 30 to 50% narrower than HSE06's, which may itself be too wide.", "With spin–orbit coupling a gap in r²SCAN is usually too narrow, so it needn't be nearer the real one than the gap without."], "caution": "Some of these results are doubtful; see the notes after them.", "structure": {"cell": {"a": 4.876, "c": 13.167}, "sites": [["Al", "3a", 0, 0, 0], ["Ir", "3b", 0, 0, 0.5], ["F", "18f", 0.0216, 0.3722, 0.7454]], "relaxed_in": "r²SCAN", "starting_structure": "a calculated one from the Alexandria database"}, "values": {"refractive_index_at_long_wavelengths": 1.59, "electronic_permittivity": 2.53, "refractive_index_at_589_nm": 1.6, "refractive_index_at_589_nm_by_polarisation": {"across c": 1.6, "along c": 1.61}, "birefringence_at_long_wavelengths": 0.008, "birefringence_at_589_nm": 0.01, "abbe_number": 63, "onset_of_direct_absorption_at_1_per_μm_eV": 4.68, "onset_above_band_gap_eV": 0.12, "onset_of_direct_absorption_at_10_per_μm_eV": 4.84, "direct_absorption_at_589_nm_per_μm": 0, "efficiency_of_an_ideal_solar_cell_0.5_μm_thick_by_direct_absorption_percent": 0.0}, "ground_state": {"method": "r²SCAN", "program": "dft", "energy_above_hull_meV_per_atom": 38, "magnetic_order": "none"}, "notes_on_the_results": {"notes": ["Every transition is moved up by 1.68 eV, which makes the least direct gap 4.56 eV, as in HSE06. That is also its band gap.", "The transition across r²SCAN's least direct gap, at the zone-boundary point k = (0, 0.5, 1), is forbidden or nearly so: its Kane energy 2|p|²/m is under 0.01 eV. No transition at that point up to 3.0 eV higher has a mean Kane energy of 1 eV.", "The polarisations' onsets lie close together: their spread, from where one reaches 1 per μm to where all do, is 0.06 eV.", "Up to 12 eV, the mean ε₂, smoothed by 0.1 eV, has peaks of 0.71 at 4.9 eV, 3.7 at 8.9 eV and 3.1 at 11.0 eV.", "Spin–orbit coupling, which is left out, narrows the least direct gap by 0.23 eV, and may move the onsets by as much."]}, "run_times": {"this_property": ["HSE06 single point with band energies (8 atoms, 100 k-points, bands at 3 k-points): 11 s on 16 vCPUs (AMD EPYC).", "r²SCAN single point with independent-particle optics (8 atoms, 6×6×6 k-mesh, 58 bands, k·p interpolation between the k-points): 21 s on 4 vCPUs (AMD EPYC).", "r²SCAN single point with independent-particle optics (8 atoms, 6×6×6 k-mesh, 1 k-point for the optics, 18 empty bands): 8 s on 4 vCPUs (AMD EPYC).", "Together these used 4.9 vCPU-minutes."]}}